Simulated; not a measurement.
{"formula": "LiNb8O10", "space_group": "I4_1/amd", "property": "optical response and colour of a metal", "method": {"name": "r²SCAN", "program": "dft", "known_error": "In our tests on 21 metals, its reflectance near 633 nm missed the measured one by 4 percentage points in the median, but by 19 to 28 in copper, TiN and AuAl₂, and in an earlier test by 38 in VN."}, "notes": ["The spectrum is that of independent particles, without local fields or spin–orbit coupling. The free electrons' damping isn't calculated, but taken as 0.1 eV. The transitions between bands are smeared by 0.1 eV, and their lifetimes, which would smooth peaks and dips, are left out.", "A reflectance is a flat surface's at normal incidence, and the colour is that of its mirror reflection in daylight. They and ε are means over polarisations. The film is free-standing and has that mean ε, and the sunlight is AM1.5G. The sphere is far smaller than the wavelength, and a value for a range is a mean over photon energy.", "Correlation, which makes the electrons of a narrow d band heavier, is left out, so the real plasma energies are probably lower.", "The lowest plasmon is taken as the first energy at which ε₁ rises through zero with an ε₂ under 2, or under 5 if that zero is sharp. The strongest peak of energy loss can lie far higher. Over 8 eV ε₁ often grazes zero, so the plasmon can be many eV wide, and another zero could have counted. Its energy hasn't been tested against measurement."], "values": {"unscreened_plasma_energy_of_free_electrons_eV": 1.74, "least_unscreened_plasma_energy_over_polarisations_eV": 1.22, "polarisation_of_plasmon_and_onset": "across c", "lowest_plasmon_eV": 13.32, "interband_onset_eV": null, "reflectance_percent": {"450 nm": 37, "550 nm": 33, "633 nm": 29, "650 nm": 28}, "permittivity_at_633_nm": {"ε1": 9.6, "ε2": 4.5}, "interband_ε2": {"0.5 eV": 23, "0.75 eV": 25, "1 eV": 10, "1.25 eV": 6.4, "1.5 eV": 5.2, "2 eV": 5.0, "3 eV": 12, "5 eV": 8.2}, "colour_CIELAB": {"L*": 63, "a*": 1, "b*": -6, "C*": 6}, "sunlight_absorbed_by_an_opaque_piece_percent": 65, "daylight_through_a_10_nm_film_percent": 48, "width_of_hyperbolic_range_eV": 0.0, "absorption_of_a_small_sphere_in_water_um2_per_um3": {"400 to 700 nm": 8.5, "700 to 1350 nm": 8.8}, "mean_interband_ε2_from_800_to_2500_nm": 14}, "structure": {"origin_choice": 2, "cell": {"a": 6.058, "c": 25.636}, "sites": [["Li", "4a", 0, 0.75, 0.125], ["Nb", "16h", 0, 0.0045, 0.5761], ["Nb", "16h", 0, 0.0073, 0.2511], ["O", "8c", 0, 0, 0], ["O", "16h", 0, 0.0175, 0.1675], ["O", "16h", 0, 0.021, 0.337]], "relaxed_in": "r²SCAN", "starting_structure": "a calculated one from the Alexandria database"}, "ground_state": {"method": "r²SCAN", "program": "dft", "energy_above_hull_meV_per_atom": 99, "magnetic_order": "none"}, "notes_on_the_results": {"notes": ["The free electrons' plasma energy is 1.74 eV (1.9 across c and 1.2 along c). The plasmon is given for light polarised across c, where the crystal conducts best. That polarisation's ε₁ first rises through zero at 0.49 eV, but with an ε₂ of 24 that is too damped to count as a plasmon. The lowest zero that is sharp, or has little loss, is the plasmon at 13.32 eV. By axis, the lowest plasmons are: none under 8 eV (a zero at 0.49 eV is too damped) across c and 7.03 eV (a zero at 0.24 eV is too damped) along c.", "Up to 8 eV, the mean ε₂ of the transitions between bands has local peaks of 12 at 3.0 eV, 11 at 4.1 eV and 7.2 at 6.1 eV. For light polarised across c, the ε₂ of the transitions between bands is already over 1 at 0.3 eV, the lowest energy that is looked at, so no onset is given. A clear window, in which it stays under 1 just above the plasmon, is looked for only where the plasmon lies under 5 eV.", "At 633 nm, depending on the polarisation, it reflects 31% across c and 26% along c, a contrast of 5 points.", "Between 0.5 and 5 eV, a small sphere of it in water absorbs with its most prominent peak at 1.17 eV, where its cross-section for each volume is 11 μm² per μm³ and ε is −0.29 + 7.8i for the polarisation that absorbs most. By 5 eV that cross-section has risen further, to 50. The sphere's plasmon needs ε₁ near −3.5 and a small ε₂.", "From 6.54 eV to 7.03 eV, ε₁ is negative for one polarisation and positive for another, and that is the widest of several such stretches. But to count as hyperbolic it has to be larger in size than ε₂ in both, and no such range is 0.05 eV wide. Within that stretch it comes nearest at 6.89 eV, where ε is 1.7 + 3.1i across c and −1.3 + 2.4i along c."]}, "run_times": {"this_property": ["r²SCAN single point with independent-particle optics (38 atoms, 147 k-points, 397 bands, k·p interpolation between the k-points): 1.8 min on 16 vCPUs (Intel Xeon)."]}}